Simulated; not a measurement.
{"formula": "Zr0.625Nb0.375O2", "space_group": "P2_1/c", "property": "random alloy", "of": {"alloy": "Zr1-xNbxO2", "x": 0.375}, "method": {"name": "r²SCAN on a special quasirandom cell of 48 atoms, at 0 K and without the entropy of mixing; the gap is HSE06's without spin–orbit coupling, from that cell's highest filled level to its lowest empty one", "program": "The DFT code, and icet 4.0 for the arrangement", "known_error": "In our one test on a magnet of a 4d or 5d metal HSE06's gap was about 2 eV wider than the measured one, and in 44 magnetic insulators of 3d metals it missed by 0.7 eV on average."}, "notes": ["The gap is that of one small arrangement, whose outermost levels may lie on a few atoms, so it can differ in a larger cell.", "Without a U, r²SCAN's gap in a compound with moments on an open d shell can be several times too narrow, or missing.", "HSE06 can hold up the moments of an open d shell, and open a false gap in a compound that is really a metal, or make a real gap far too wide.", "r²SCAN can choose the wrong magnetic order for an end member, or give one to a crystal that really has none.", "The distances are means over each shared site's 7 nearest atoms.", "The formation energy is relative to bcc Nb, ω-Zr (lower in r²SCAN than its usual form) and O₂ molecules.", "Our list of phases has no other structure of this formula, so none was compared."], "values": {"band_gap_eV": 1.26, "mixing_energy_meV_per_atom": 21.9, "interaction_parameter_eV_per_shared_site": 0.281, "formation_energy_eV_per_atom": -3.344, "net_spin_moment_μB_per_atom": null, "mean_sizes_of_spin_moments_in_atomic_spheres_μB": {"Nb": 0.41}, "density_g_per_cm3": 5.95, "volume_Å3_per_atom": 11.51, "volume_above_vegards_law_percent": 0.6, "mean_nearest_neighbour_distances_Å": {"Zr–O": 2.16, "Nb–O": 2.12}}, "structure": {"cell": {"a": 5.111, "b": 5.145, "c": 5.345, "beta": 100.59}, "sites": [[{"Zr": 0.625, "Nb": 0.375}, "4e", 0.222, 0.0464, 0.2914], ["O", "4e", 0.0548, 0.7457, 0.5212], ["O", "4e", 0.437, 0.1796, 0.6432]], "relaxed_in": "r²SCAN", "starting_structure": "one between the relaxed ZrO2 and NbO2, both begun in the structure of ZrO2, which is a measured one from the Crystallography Open Database"}, "ground_state": {"method": "r²SCAN", "program": "dft", "energy_above_hull_meV_per_atom": 42}, "notes_on_the_results": {"notes": ["Among measured and predicted phases the hull is of ZrO2 (P2_1/c) and NbO2 (I4_1/a), and lies 20 meV per atom below the end members in this structure, from which the mixing energy is taken.", "The cell's spins were started in the antiferromagnetic order that was found for NbO2. No other start was tried, so a lower state may exist, and a real alloy's spins may be disordered. The mixing energy is taken from each end member's own lowest state, which for ZrO2 has no moments.", "The cell's net moment of 0.04 μB per atom doesn't count as a value, since it depends on how this one arrangement shares the atoms between the two directions of spin.", "The structure is the supercell's average, in ZrO2's symmetry, and the atoms lie up to 0.09 Å from its sites. A learned potential took the relaxation's first steps, and DFT finished it."]}, "run_times": {"this_property": ["r²SCAN single point, 9 runs (12 atoms): from 7 s (150 k-points, light settings) to 3.1 min (80 k-points, spin-polarised) on 4 vCPUs, summing to 7.1 min.", "r²SCAN single point, 13 runs: from 14 s (24 atoms, 72 k-points, spin-polarised, light settings) to 12 min (48 atoms, 180 k-points, spin-polarised) on 16 vCPUs (AMD EPYC), summing to 18 min.", "r²SCAN relaxation (12 atoms, 72 k-points, 6 steps): 70 s on 4 vCPUs (Intel Xeon).", "r²SCAN relaxation, 3 runs: from 44 s (12 atoms, 288 k-points, 10 steps) to 26 min (48 atoms, 80 k-points, spin-polarised, 5 steps) on 16 vCPUs (AMD EPYC), summing to 31 min.", "r²SCAN single point with band energies, 7 runs: from 5 s (12 atoms, 72 k-points, bands at 148 k-points) to 36 min (48 atoms, 180 k-points, bands at 181 k-points, spin-polarised) on 16 vCPUs, summing to 86 min.", "r²SCAN single point with band energies, 2 runs (12 atoms, 72 k-points): 6 s (bands at 31 k-points) and 6 s (bands at 10 k-points) on 4 vCPUs (Intel Xeon).", "The learned potential PET-MAD, first guess at the structure, which DFT may not use (12 atoms): 16 s on 4 vCPUs (AMD EPYC).", "The learned potential PET-OMat, relaxations of the shaken end members, with the choice of their supercell (48 atoms): 42 s on 4 vCPUs (AMD EPYC).", "icet and the learned potential PET-OMat, search for a special quasirandom structure, and its relaxation to start DFT from (48 atoms): 39 s on 4 vCPUs (AMD EPYC).", "r²SCAN relaxation, unconverged (48 atoms, 80 k-points, spin-polarised, 6 steps): 34 min on 16 vCPUs (AMD EPYC).", "HSE06 single point with band energies (48 atoms, 18 k-points, bands at 2 k-points, spin-polarised): 8.8 min on 32 vCPUs (AMD EPYC).", "Together these used 51 vCPU-hours.", "Its runs, timed or not, include those on its pure end members."]}}